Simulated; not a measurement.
{"material": "amorphous Sn₅₉Al₂₅Ga₁₆ oxide", "nominal_atomic_percent": {"Al": 8.94, "Ga": 5.72, "O": 64.22, "Sn": 21.11}, "how_its_cells_were_made": "The learned potential PET-MAD-S 1.6 cooled 6 melts of about 100 atoms (starting temperature 3200 to 4000 K) at 71 to 87 K/ps, with its pressure corrected to DFT's, to 45% of their starting temperature, and then to 300 K in a few ps. VASP, in r²SCAN+rVV10 without spin, then relaxed each glass's atoms and volume at 0 K. Springs kept the hot anions from pairing. So fast a quench leaves more disorder than a real glass has, and the composition may really crystallise or unmix.", "cell": "Number 4 of 6. One cell's values scatter about the glass's.", "atoms_in_the_cell": {"Al": 8, "Ga": 6, "O": 63, "Sn": 21}, "structure": {"method": "A learned potential's quench, last relaxed in r²SCAN+rVV10 by our DFT code.", "cubic_cell_side_angstrom": 10.426, "positions_angstrom": {"Al": [[9.01, 6.51, 3.25], [8.52, 7.89, 7.31], [7.18, 4.18, 1.84], [7.3, 10.1, 9.43], [2.51, 1.18, 9.28], [6.46, 8.45, 3.54], [6.13, 10.18, 6.12], [1.3, 4.8, 3.03]], "Ga": [[0.29, 0.04, 1.32], [3.61, 1.97, 6.33], [4.58, 8.83, 0.7], [3.67, 9.28, 8.44], [5.71, 1.86, 8.83], [2.35, 8.29, 2.3]], "O": [[5.48, 3.88, 2.49], [5.95, 8.68, 9.73], [2.58, 0.39, 5.35], [3.65, 9.6, 2.2], [5.16, 1.25, 5.58], [0.49, 3.4, 3.67], [7.57, 0.93, 5.51], [5.39, 6.06, 6.5], [1.31, 5.74, 9.95], [5.33, 9.15, 4.65], [6.88, 3.18, 8.06], [4.61, 9.39, 6.92], [1.56, 0.76, 2.42], [6.42, 6.07, 9.23], [3.67, 10.14, 10.05], [7.1, 3.81, 5.02], [3.55, 7.47, 8.85], [6.36, 1.06, 10.36], [5.95, 8.31, 1.88], [8.77, 1.15, 9.07], [9.29, 1.19, 1.47], [9.91, 1.13, 4.2], [3.14, 2.13, 0.31], [1.65, 2.86, 8.81], [8.83, 6.43, 9.86], [9.41, 3.12, 6.17], [9.4, 5.8, 4.89], [1.82, 5.48, 4.62], [9.85, 8.26, 4.19], [2.1, 8.21, 4.07], [4.11, 4.8, 10.18], [7.51, 2.43, 2.87], [6.6, 0.44, 7.85], [0.74, 0.65, 10.01], [9.82, 0.38, 6.78], [1.85, 2.67, 6.04], [9.59, 3.72, 8.67], [6.43, 5.8, 1.33], [7.98, 9.58, 0.59], [2.46, 7.49, 6.37], [5.46, 1.08, 2.59], [2.7, 4.63, 1.99], [7.56, 8.82, 6.12], [10.25, 8.14, 6.87], [3.07, 5.14, 7.51], [3.98, 1.77, 8.18], [0.52, 3.5, 0.93], [8.56, 8.99, 8.66], [8.78, 7.39, 1.74], [7.67, 9.76, 3.38], [0.54, 5.65, 7.08], [0.78, 8.7, 1.44], [7.28, 6.94, 3.96], [0.4, 6.19, 2.45], [8.09, 6.15, 7.26], [4.48, 6.27, 3.84], [0.72, 8.12, 9.35], [4.35, 3.62, 5.53], [7.91, 3.66, 0.27], [3.32, 2.31, 3.54], [3.49, 7.27, 1.21], [2.07, 10.26, 8.03], [8.53, 4.75, 2.82]], "Sn": [[7.22, 5.73, 5.52], [8.26, 1.76, 7.2], [1.44, 1.67, 4.25], [4.68, 5.82, 8.5], [7.94, 4.83, 8.96], [8.99, 9.92, 4.97], [9.62, 2.48, 10.36], [7.24, 7.51, 0.46], [0.62, 7.04, 5.3], [0.65, 3.69, 7.25], [2.25, 3.99, 0.07], [1.73, 6.76, 8.24], [3.66, 5.48, 5.47], [8.95, 3.18, 4.12], [5.49, 2.61, 4.08], [3.45, 9.04, 5.28], [3.54, 1.13, 1.96], [7.32, 0.62, 1.84], [0.0, 6.98, 0.58], [4.49, 5.6, 1.92], [0.08, 9.8, 8.38]]}}, "density": {"method": "The volume that VASP's r²SCAN+rVV10 gave after the learned potential's quench.", "known_error": "It was 4% from the measured density (root mean square) in 45 oxide glasses and dense films.", "g_per_cm3": 6.06}, "thermal_conductivity": {"method": "Calculated by the harmonic theory of Allen and Feldman, in r²SCAN+rVV10 without spin, by our plane-wave PAW DFT code. That relaxed the cell's atoms again at its volume, to 0.003 eV/Å, and found its force constants by perturbation theory, at 500 eV and Γ. They were interpolated to 4×4×4 wavevectors, with the long-ranged forces of the Born charges. A mode's diffusivity sums its couplings to the others by the heat flux, and we gave that sum's delta function a Gaussian's standard deviation of 1.3 meV, which is four spacings of the lower half of the modes. The modes have Bose–Einstein statistics, and the structure is frozen at every temperature. Anharmonicity, the long free paths of sound waves, any electrons' heat and a film's interfaces are left out.", "known_error": "It usually reads low, and it failed its check on films. For about 55 bulk oxide glasses at room temperature, it gave a median 0.8 of the measured value, and 0.65 to 1.1 for eight in ten. About a quarter of those were measured as diffusivities, which we multiplied by our own heat capacities. For 19 oxide and nitride films the median was 0.8 too, but that range was 0.5 to 1.6, and it predicted the changes between one laboratory's films no better than assuming none. In–Zn and In–Ga–Zn oxides read 0.45 to 0.75, and no oxide of Hf or Zr could be checked. Other temperatures are nearly unchecked, and the cold values can be much lower still, as Si₃N₄'s was at 100 K.", "at_300_k_w_per_m_k": 0.895, "along_x_y_and_z_at_300_k_w_per_m_k": [0.898, 0.86, 0.928], "by_temperature_w_per_m_k": {"100 K": 0.436, "150 K": 0.611, "200 K": 0.739, "250 K": 0.83, "300 K": 0.895, "400 K": 0.977, "500 K": 1.02, "600 K": 1.05}}, "dielectric_response": {"method": "Perturbation theory in r²SCAN+rVV10 by our DFT code, on a shifted 2×2×2 mesh, with the ions' part from the harmonic modes at Γ. One soft mode can dominate that part in a cell.", "known_error": "These weren't themselves checked against measurements. In 356 oxide cells both constants were a median 2% above those of a method in VASP, whose static constant erred by about 25% against measured oxides. That one was 1.6 to 1.8 times too high for five of nine films with much La or Zr, and only 0.4 to 0.6 of the four highest measured constants, those of Nb₂O₅, SrTa₂O₆, LaLuO₃ and a bismuth borate.", "electronic_dielectric_constant": 4.04, "static_dielectric_constant": 14.7, "mean_born_charges_e": {"Al": 3.03, "Ga": 3.01, "O": -2.05, "Sn": 4.15}}, "run_times": ["r²SCAN+rVV10 relaxation, perturbation theory with a field and Allen–Feldman sums in our DFT code (98 atoms): 439 s on 16 vCPUs (AMD EPYC)."]}